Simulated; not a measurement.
{"formula": "LuRhF6", "space_group": "Fm-3m", "property": "refractive index and optical absorption", "method": {"name": "r²SCAN by independent particles, moved to HSE06's gap, without excitons, local fields, phonons or spin–orbit coupling", "program": "dft", "known_error": "In our tests on 54 crystals with direct gaps over 1.2 eV, it missed the refractive index measured below the gap by 3% on average, while Abbe numbers were about a quarter too high, and absorption near the edge was often only half the measured."}, "notes": ["r²SCAN puts lutetium's filled 4f level too high, so it may form the valence top here or mix into it, where a real crystal's doesn't.", "If this gap lies between the filled and the empty d levels of Rh, excitations within that shell can absorb light far below it.", "The onsets share the error of HSE06's gap. In our tests on 13 compounds of Ru, Rh or Os without moments, to which it gave under 2.3 eV, HSE06's gap was always wider than the measured one, by 0.35 eV on average.", "The remaining notes are on the crystal's structure and ground state.", "In our tests on compounds of Rh, Ir, Pd, Pt or Au with oxygen or a halogen, the gap in r²SCAN was typically 30 to 50% narrower than HSE06's, which may itself be too wide."], "caution": "Some of these results are doubtful; see the notes after them.", "structure": {"cell": {"a": 8.18}, "sites": [["Lu", "4a", 0, 0, 0], ["Rh", "4b", 0.5, 0.5, 0.5], ["F", "24e", 0.259, 0, 0]], "relaxed_in": "r²SCAN", "starting_structure": "a calculated one from the Alexandria database"}, "values": {"refractive_index_at_long_wavelengths": 1.51, "electronic_permittivity": 2.29, "refractive_index_at_589_nm": 1.53, "abbe_number": 52, "onset_of_direct_absorption_at_1_per_μm_eV": 4.67, "onset_above_band_gap_eV": 0.26, "onset_of_direct_absorption_at_10_per_μm_eV": 6.67, "direct_absorption_at_589_nm_per_μm": 0, "efficiency_of_an_ideal_solar_cell_0.5_μm_thick_by_direct_absorption_percent": 0.0}, "ground_state": {"method": "r²SCAN", "program": "dft", "energy_above_hull_meV_per_atom": 72, "magnetic_order": "none"}, "notes_on_the_results": {"notes": ["Every transition is moved up by 1.92 eV, which makes the least direct gap 4.41 eV, as in HSE06. That is also its band gap.", "The transition across r²SCAN's least direct gap, at X, is forbidden or nearly so: its Kane energy 2|p|²/m is under 0.01 eV. The first transition at that point whose mean Kane energy is 1 eV or more lies 2.29 eV higher.", "Up to 11 eV, the mean ε₂, smoothed by 0.1 eV, has peaks of 2.8 at 6.9 eV, 1.1 at 8.4 eV and 8.1 at 9.4 eV.", "Spin–orbit coupling, which is left out, narrows the band gap by 0.09 eV, and may move the onsets by as much."]}, "run_times": {"this_property": ["HSE06 single point with band energies (8 atoms, 4×4×4 k-mesh, bands at 1 k-point): 13 s on 16 vCPUs (Intel Xeon).", "r²SCAN single point with independent-particle optics (8 atoms, 5×5×5 k-mesh, 81 bands, k·p interpolation between the k-points): 24 s on 4 vCPUs (Intel Xeon).", "r²SCAN single point with independent-particle optics (8 atoms, 5×5×5 k-mesh, 1 k-point for the optics, 23 empty bands): 11 s on 4 vCPUs (Intel Xeon).", "Together these used 5.8 vCPU-minutes."]}}